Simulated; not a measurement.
{"formula": "GaVO3", "space_group": "P2_1/m", "property": "magnetic ground state among collinear orders", "method": {"name": "r²SCAN+U (U = 1 eV on V)", "program": "dft", "known_error": "On oxides and halides with a U in our tests, it told rightly whether a magnet has a net moment or is an antiferromagnet in 158 of 184, missed measured ordered moments by 0.3 μB on average, and gave an order to 10 of 11 that really have none. Its competing phases and elements may have used one too. Put on one zero, their energies agreed within 0.13 meV per atom in nine of ten, but about one magnetic run in fifty ended in another state."}, "notes": ["The moments are spins alone, and a site's is that within a sphere whose radius is about 0.4 of its atom's shortest bond.", "In our tests on oxides, the gap in r²SCAN with a U missed measured ones by 0.5 eV on average, and was about as often too wide as too narrow."], "caution": "Some of these results are doubtful; see the notes after them.", "structure": {"cell": {"a": 5.068, "b": 3.118, "c": 7.317, "beta": 100.73}, "sites": [["Ga", "2e", 0.1533, 0.25, 0.1538], ["V", "2e", 0.2748, 0.25, 0.582], ["O", "2e", 0.4662, 0.25, 0.36], ["O", "2e", 0.7881, 0.25, 0.9628], ["O", "2e", 0.966, 0.25, 0.3579]], "relaxed_in": "r²SCAN+U (U = 1 eV on V)", "starting_structure": "a calculated one from the Alexandria database"}, "values": {"magnetic_order": "antiferromagnetic", "kind_of_order_is_decided_in_this_method": true, "net_moment_μB_per_formula_unit": 0.0, "site_moments_μB": {"V": [1.55, -1.55]}, "list_of_orders": [{"order": "the ground state's order (spins opposed in all of the V–V pairs at 3.14 Å, half at 3.24 Å, none at 5.08 Å, none at 7.31 Å and half at 7.36 Å)", "energy_meV_per_magnetic_atom": -43}, {"order": "spins opposed in all of the V–V pairs at 3.14 Å, half at 3.24 Å, none at 5.08 Å, all at 7.31 Å and half at 7.36 Å", "energy_meV_per_magnetic_atom": -43}, {"order": "spins opposed in all of the V–V pairs at 3.14 Å, half at 3.24 Å, all at 5.08 Å, none at 7.31 Å and half at 7.36 Å", "energy_meV_per_magnetic_atom": -43}, {"order": "spins opposed in all of the V–V pairs at 3.14 Å, half at 3.24 Å, all at 5.08 Å, all at 7.31 Å and half at 7.36 Å", "energy_meV_per_magnetic_atom": -43}, {"order": "parallel spins", "energy_meV_per_magnetic_atom": 0}]}, "ground_state": {"method": "r²SCAN+U", "program": "dft", "energy_above_hull_meV_per_atom": 114}, "notes_on_the_results": {"notes": ["By their coarse meshes of k-points, the list's energies can be several meV off.", "The crystal lies 114 meV per atom above another structure of this formula, one from our own calculations in space group C2/c.", "Spins are opposed in all of the V–V pairs at 3.12 Å and in half at 3.18 Å. The spins form alternating (012) layers, 2.4 Å apart.", "This is the lowest state found from 13 collinear starts. The list's distances and energies, per V, are from rougher runs with fewer k-points, on the structure relaxed from parallel spins. With the two compared states relaxed and with the full k-points, this state lies 48 meV per V below parallel spins. The list leaves out further states, from −2.5 up.", "The electrons with a U may settle in several states, and this is the lowest that a search found in this cell."]}}